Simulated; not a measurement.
{"formula": "K3Dy2ErO6", "space_group": "C2/m", "property": "relaxed structure and formation energy", "method": {"name": "r²SCAN", "program": "our DFT code", "known_error": "On compounds of trivalent lanthanides with 4f in the core in our tests, it missed measured volumes by 1.5% and five formation enthalpies by 0.1 eV per atom on average. Its competing phases and elements may have used any of our builds. Put on one zero, their energies agreed within 0.13 meV per atom in nine of ten, but about one magnetic run in fifty ended in another state."}, "notes": ["A learned potential took the relaxation's first steps, and DFT finished it. No distortion of lower symmetry was looked for, except any that an order of spins or orbitals brings, so the crystal may be unstable against one.", "The hull is built from a list of measured and predicted phases of these elements, in the same method. Most of those were relaxed by a learned potential and then loosely by DFT, which in a few left the potential's cell as it was.", "A label such as K1 counts that element's sites, in the structure's order.", "The formation energy is relative to bcc K, hcp Dy (taken without spin, though weak 5d moments would lower that metal by about 20 meV per atom in r²SCAN with 4f frozen), hcp Er (taken without spin, though weak 5d moments would lower that metal by about 20 meV per atom in r²SCAN with 4f frozen) and O₂ molecules.", "Our list of phases has no other structure of this formula, so none was compared.", "Dy and Er are calculated as trivalent, with their 4f electrons held in the core, so those moments and levels are left out. Their PAW files are pslibrary's, regenerated with an added f projector that was set by agreement with VASP.", "Holding 4f in the core leaves false steps in formation energy from one lanthanide to the next. In our tests against measurement, and relative to La₂O₃, the sesquioxides in plain r²SCAN are bound too weakly by 0.4 eV for each Pr, 0.25 for Nd and 0.1 for Sm, and too strongly by up to 0.1 for Tb to Er and 0.2 for Tm. Gd's and Lu's, with 4f in the valence, are 0.15 and 0.2 too weak on that scale. The steps are smaller in alloys. The energy above the hull mostly cancels these steps. A frozen 4f shell overstates the lanthanides' contraction. In our r²SCAN tests against measured cells, insulators' volumes were typically 2% too large with Pr or Nd and 1 to 2% too small with Dy to Tm, against 0.5% too large with Y, La or Lu.", "The gap in r²SCAN is usually too narrow, but the 4f levels that are left out, above all Pr's and Tb's, can really lie inside a wide gap, and make the real one narrower still."], "structure": {"cell": {"a": 5.955, "b": 10.314, "c": 6.5, "beta": 107.78}, "sites": [["K", "2a", 0, 0, 0], ["K", "4g", 0, 0.3337, 0], ["Dy", "4h", 0, 0.1667, 0.5], ["Er", "2d", 0, 0.5, 0.5], ["O", "4i", 0.2314, 0, 0.6856], ["O", "8j", 0.2271, 0.3348, 0.6857]], "relaxed_in": "r²SCAN", "before_relaxation": {"source": "a calculated one from the Alexandria database", "space_group": "C2/m", "cell": {"a": 6.012, "b": 10.414, "c": 6.573, "beta": 107.76}, "sites": [["K", "2a", 0, 0, 0], ["K", "4g", 0, 0.3336, 0], ["Dy", "4h", 0, 0.1667, 0.5], ["Er", "2d", 0, 0.5, 0.5], ["O", "4i", 0.2308, 0, 0.6847], ["O", "8j", 0.227, 0.3346, 0.6848]]}}, "values": {"formation_energy_eV_per_atom": -3.05, "energy_above_hull_meV_per_atom": 1, "band_gap_eV": 4.51, "gap_is_direct": false, "least_direct_gap_eV": 4.64, "density_g_per_cm3": 6.16, "volume_Å3_per_atom": 15.84, "magnetic_order_without_4f_moments": "none", "dimensions_of_bonding": 3, "is_polar": false, "nearest_neighbours_Å": {"Er–O": 2.28, "Dy–O": 2.3, "K–O": 2.77}, "neighbours": {"K1": "6 O (4 at 2.77 and 2 at 2.79 Å) [KO₆ octahedron, angles 76 to 104°]", "K2": "6 O (4 at 2.77 and 2 at 2.79 Å) [KO₆ octahedron, angles 76 to 104°]", "Dy": "6 O at 2.30 Å [DyO₆ octahedron, angles 82 to 97°]", "Er": "6 O at 2.28 Å [ErO₆ octahedron, angles 83 to 97°]", "O1": "1 Er at 2.28 Å, 2 Dy at 2.30 Å and 3 K (2 at 2.77 and 1 at 2.79 Å)", "O2": "1 Er at 2.28 Å, 2 Dy at 2.30 Å and 3 K (2 at 2.77 and 1 at 2.79 Å)"}, "shortest_distances_of_other_pairs_Å": {"K–K": 3.43, "Dy–Dy": 3.44, "Dy–Er": 3.44, "K–Er": 3.68, "K–Dy": 3.68}, "lowest_mixture_of_other_formulas": [{"formula": "KDyO2", "space_group": "R-3m", "share_of_atoms": 0.667, "formation_energy_eV_per_atom": -3.037, "structure_is_from": "the Materials Project"}, {"formula": "KErO2", "space_group": "R-3m", "share_of_atoms": 0.333, "formation_energy_eV_per_atom": -3.078, "structure_is_from": "the Materials Project"}], "energy_above_that_mixture_meV_per_atom": 1}, "notes_on_the_results": {"notes": ["Through its 6 O, Dy shares edges with 3 Dy and 3 Er. Through its 6 O, Er shares edges with 6 Dy. That count leaves out K.", "No moments survive from a start with parallel spins.", "The band gap is indirect, from Γ to the zone-boundary point k = (0, 1, 0). The least direct gap lies at the zone-boundary point k = (0.5, 0.5, −0.5). Here k is in the reciprocal axes of the conventional cell."]}, "run_times": {"relaxation_and_ground_state": ["The learned potential PET-OMat, first guess at the structure, which DFT may not use (12 atoms): 10 s on 4 vCPUs (AMD EPYC).", "Our DFT code, r²SCAN single point, 2 runs (12 atoms): 17 s (48 k-points, spin-polarised) and 18 s (200 k-points) on 4 vCPUs (Intel Xeon).", "Our DFT code, r²SCAN relaxation (12 atoms, 48 k-points, 5 steps): 25 s on 4 vCPUs (Intel Xeon).", "Our DFT code, r²SCAN single point with band energies (12 atoms, 48 k-points, bands at 118 k-points): 10 s on 16 vCPUs (Intel Xeon).", "Our DFT code, r²SCAN single point with band energies, 2 runs (12 atoms, 48 k-points): 19 s (bands at 27 k-points) and 30 s (bands at 63 k-points) on 4 vCPUs (Intel Xeon).", "Together these used 11 vCPU-minutes."]}}